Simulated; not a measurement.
{"material": "In(101) on HfO₂(210) (polar orthorhombic hafnia structure)", "family": "metal films on oxides and halides", "design": {"metal": "In(101)", "substrate": "o-HfO2(210)"}, "interface": "In(101) on HfO₂(210) (polar orthorhombic hafnia structure)", "metal_structure": "body-centred tetragonal", "model": "A clean film on a clean face, at 0 K. It is strained to a common cell with at least six of its atoms to a layer, and never to a smaller one or a multiple of that, even where the two lattices match, so it usually meets the face at many different sites. The work of adhesion is the work to part them, or twice the metal's surface energy if that is less. The contact angle follows from it by the Young–Dupré equation.", "method": "r²SCAN+rVV10 with PAW at 450 eV, in the DFT code. The learned potential PET-MAD searched for the face's reconstruction and the film's placing, and DFT relaxed the lowest that it found, with the ceramic's lower half held and the film's outer layers rigid. There is no dipole correction. Each material's crystal and surface energy, and an insulator's band edges, were calculated once beforehand, and aren't among this design's timed runs.", "check_against_measurements": {"summary": "The work of adhesion was compared with published wetting, mostly read at second hand (Harding 1970, Ogino 1973, Li 1992, Gladkikh 2015, and others). Nearly all is of liquid drops, whose works were divided by 0.78, the median ratio of the liquids' measured tensions to the calculated surface energies. On 46 pairs, changes were 0.73 J/m² off, against 0.84 for predicting none, but changes of substrate alone were no better than predicting none, and Fe, Co and Ni on silica came out about 1 J/m² too low. So the least change is supported only for a change of metal. A single contact angle, fitted to all pairs, does better, at 0.60. Pairs that reacted in the laboratory were left out, though some are allowed here, such as Ti on MgO. The angle was not scored, and the height and the barrier are unchecked. Three pairs that were found later, on Y₂O₃ and BaTiO₃, were missed by 0.4 to 0.6 J/m², and leave those figures nearly as they are. Only 16 of the listed crystals were compared, so the rest are unchecked, as are films of Sb, Bi and compounds.", "properties": {"work of adhesion": {"bar": "missed, with an error in a change of 0.73 J/m² where at most 0.45 was allowed, and 73% of signs right where 80% were needed", "least_change_taken_as_resolved": "0.8 J/m²"}}, "failed": {"a work of adhesion's change between two substrates": "an error in a change of 0.68 J/m², against a bar of 0.45 and 0.60 for predicting no change"}}, "caution": "Some of these results are doubtful; see the notes after them.", "work_of_adhesion_J_per_m2": 0.75, "work_to_part_J_per_m2": 0.75, "work_to_part_before_sides_relax_J_per_m2": 1.12, "work_to_part_by_PET_MAD_J_per_m2": 0.53, "given_back_as_sides_relax_J_per_m2": {"film": 0.14, "ceramic": 0.22}, "contact_angle_degrees": 63, "metal_surface_energy_J_per_m2": 0.52, "ceramic_surface_energy_mean_of_both_faces_J_per_m2": 1.91, "first_layer_above_highest_ceramic_atom_angstrom": 2.1, "first_layer_to_nearest_ceramic_atom": {"In–O": {"least_angstrom": 2.29, "mean_angstrom": 2.88, "film_atoms": 12, "film_atoms_near_the_least": 6, "near_means_within_angstrom": 0.35}, "In–Hf": {"least_angstrom": 3.07, "mean_angstrom": 3.44, "film_atoms": 12, "film_atoms_near_the_least": 4, "near_means_within_angstrom": 0.35}}, "in_the_top_angstrom_of_a_cell_of_the_bare_face": "4 O and 2 Hf", "area_angstrom2": 114.2, "film_principal_strains": [0.0233, -0.0211], "angle_as_laid_between_film_shortest_in_plane_bond_and_face_shortest_repeat_degrees": 59.3, "k_mesh": [3, 2, 1], "electron_barrier_with_HSE06_edges_eV": 2.12, "ceramic_HSE06_gap_on_its_mesh_eV": 6.14, "barrier_range_over_the_middle_atoms_eV": 1.08, "barrier_definition": "The bulk's HSE06 conduction edge, lined up on the electrostatic potential at the slab's middle atoms, less the slab's r²SCAN+rVV10 Fermi level. The range is the span of those atoms' line-ups. That span is between single sites of a thin, relaxed slab, and isn't the mean's error. In 173 test designs the innermost atoms alone moved the mean by at most about 0.25 eV.", "bulk_HSE06_and_r2SCAN_edges_seconds_on_16_CPUs": 103, "crystals": ["HfO₂ is indexed in Pca21, with a = 5.230 Å, b = 5.018 Å, c = 5.045 Å, as DFT relaxed it. It started from the Materials Project's entry mp-685097, which PET-MAD relaxed first."], "structure_relaxed_by_PET_MAD": {"cell_angstrom": [[0.0, 10.09, 0.0], [-11.317, 0.0, 0.0], [0.0, 0.0, 30.203]], "elements": ["O", "O", "Hf", "Hf", "Hf", "Hf", "O", "O", "O", "O", "O", "O", "O", "O", "O", "O", "O", "O", "Hf", "Hf", "Hf", "Hf", "O", "O", "O", "O", "Hf", "Hf", "Hf", "Hf", "O", "O", "O", "O", "O", "O", "O", "O", "O", "O", "O", "O", "Hf", "Hf", "Hf", "Hf", "O", "O", "O", "O", "Hf", "Hf", "Hf", "Hf", "O", "O", "O", "O", "O", "O", "O", "O", "O", "O", "O", "O", "Hf", "Hf", "Hf", "Hf", "O", "O", "O", "O", "Hf", "Hf", "Hf", "Hf", "O", "O", "O", "O", "O", "O", "O", "O", "O", "O", "O", "O", "Hf", "Hf", "Hf", "Hf", "O", "O", "In", "In", "In", "In", "In", "In", "In", "In", "In", "In", "In", "In", "In", "In", "In", "In", "In", "In", "In", "In", "In", "In", "In", "In", "In", "In", "In", "In", "In", "In", "In", "In", "In", "In", "In", "In", "In", "In", "In", "In", "In", "In", "In", "In", "In", "In", "In", "In"], "positions_angstrom": [[-1.118, 0.884, 5.508], [-1.118, 5.929, 5.508], [-11.105, 2.067, 6.302], [-11.105, 7.112, 6.302], [-5.376, 0.134, 6.146], [-5.376, 5.179, 6.146], [-6.917, 1.157, 5.5], [-6.917, 6.202, 5.5], [-3.79, 1.349, 6.277], [-3.79, 6.394, 6.277], [-3.675, 3.916, 6.505], [-3.675, 8.96, 6.505], [-9.489, 0.938, 6.467], [-9.489, 5.983, 6.467], [-9.478, 3.449, 6.583], [-9.478, 8.494, 6.583], [-6.132, 3.438, 6.861], [-6.132, 8.482, 6.861], [-7.842, 2.287, 6.874], [-7.842, 7.332, 6.874], [-2.191, 0.112, 7.008], [-2.191, 5.156, 7.008], [-0.951, 3.43, 7.223], [-0.951, 8.475, 7.223], [-5.636, 0.897, 7.959], [-5.636, 5.942, 7.959], [-4.301, 2.605, 7.928], [-4.301, 7.65, 7.928], [-9.731, 9.933, 8.193], [-9.731, 4.888, 8.193], [-0.27, 0.979, 8.012], [-0.27, 6.024, 8.012], [-8.145, 1.214, 8.583], [-8.145, 6.259, 8.583], [-8.065, 3.75, 8.79], [-8.065, 8.795, 8.79], [-2.804, 1.268, 8.686], [-2.804, 6.312, 8.686], [-2.764, 3.77, 8.994], [-2.764, 8.815, 8.994], [-10.512, 3.242, 9.258], [-10.512, 8.287, 9.258], [-1.077, 2.526, 9.221], [-1.077, 7.571, 9.221], [-6.578, 0.004, 9.523], [-6.578, 5.049, 9.523], [-5.469, 3.215, 9.529], [-5.469, 8.26, 9.529], [-9.99, 0.726, 10.259], [-9.986, 5.774, 10.266], [-8.835, 2.477, 10.275], [-8.832, 7.522, 10.274], [-2.971, 0.036, 10.55], [-2.968, 5.088, 10.542], [-4.853, 0.744, 10.555], [-4.853, 5.788, 10.563], [-1.319, 1.281, 10.861], [-1.322, 6.325, 10.849], [-1.223, 3.814, 11.105], [-1.232, 8.857, 11.126], [-7.321, 1.208, 11.05], [-7.319, 6.251, 11.059], [-7.241, 3.714, 11.227], [-7.243, 8.761, 11.228], [-3.734, 3.486, 11.809], [-3.758, 8.551, 11.815], [-5.593, 2.42, 11.576], [-5.595, 7.472, 11.588], [-11.034, 0.043, 11.865], [-11.047, 5.1, 11.864], [-9.783, 3.385, 11.882], [-9.776, 8.41, 11.892], [-3.101, 0.886, 12.635], [-3.082, 5.926, 12.628], [-1.884, 2.586, 12.675], [-1.899, 7.64, 12.713], [-7.489, 9.922, 12.857], [-7.458, 4.871, 12.861], [-9.26, 0.892, 12.958], [-9.23, 5.906, 13.004], [-5.878, 0.995, 13.194], [-5.843, 6.036, 13.205], [-5.837, 3.53, 13.327], [-5.876, 8.579, 13.346], [-0.389, 1.36, 13.303], [-0.375, 6.435, 13.263], [-0.306, 3.852, 13.593], [-0.289, 8.905, 13.611], [-8.34, 3.592, 14.236], [-8.45, 8.786, 14.289], [-10.005, 2.588, 13.756], [-9.991, 7.596, 13.777], [-4.298, 9.739, 13.663], [-4.274, 4.679, 13.636], [-2.83, 3.369, 14.316], [-2.934, 8.363, 14.306], [-5.899, 0.996, 16.45], [-7.448, 3.455, 16.289], [-10.402, 2.344, 16.931], [-1.226, 4.337, 15.7], [-4.657, 5.247, 16.664], [-8.312, 6.273, 16.644], [-11.265, 6.949, 16.736], [-2.853, 7.912, 16.552], [-5.949, 8.118, 16.561], [-8.786, -0.452, 16.383], [-11.867, 9.968, 15.582], [-3.012, 1.46, 16.254], [-8.456, 2.907, 19.351], [-11.231, 4.66, 19.196], [-2.713, 2.982, 18.84], [-5.657, 4.498, 19.368], [-8.44, 6.303, 19.541], [-11.286, 8.085, 19.45], [-2.752, 6.154, 19.315], [-5.527, 7.936, 19.512], [-8.368, 9.66, 19.378], [-11.415, 1.18, 19.435], [-2.808, 9.654, 19.187], [-5.511, 1.28, 19.402], [-7.445, 1.279, 22.004], [-10.274, 2.961, 22.004], [-1.787, 1.279, 22.004], [-4.616, 2.961, 22.004], [-7.445, 4.642, 22.004], [-10.274, 6.324, 22.004], [-1.787, 4.642, 22.004], [-4.616, 6.324, 22.004], [-7.445, 8.006, 22.004], [-10.274, 9.687, 22.004], [-1.787, 8.006, 22.004], [-4.616, 9.687, 22.004], [-6.594, 3.124, 24.703], [-9.423, 4.806, 24.703], [-12.252, 3.124, 24.703], [-3.764, 4.806, 24.703], [-6.594, 6.487, 24.703], [-9.423, 8.169, 24.703], [-12.252, 6.487, 24.703], [-3.764, 8.169, 24.703], [-6.594, 9.851, 24.703], [-9.423, 1.442, 24.703], [-12.252, 9.851, 24.703], [-3.764, 1.442, 24.703]]}, "structure_relaxed_by_DFT": {"cell_angstrom": [[0.0, 10.09, 0.0], [-11.317, 0.0, 0.0], [0.0, 0.0, 30.203]], "elements": ["O", "O", "Hf", "Hf", "Hf", "Hf", "O", "O", "O", "O", "O", "O", "O", "O", "O", "O", "O", "O", "Hf", "Hf", "Hf", "Hf", "O", "O", "O", "O", "Hf", "Hf", "Hf", "Hf", "O", "O", "O", "O", "O", "O", "O", "O", "O", "O", "O", "O", "Hf", "Hf", "Hf", "Hf", "O", "O", "O", "O", "Hf", "Hf", "Hf", "Hf", "O", "O", "O", "O", "O", "O", "O", "O", "O", "O", "O", "O", "Hf", "Hf", "Hf", "Hf", "O", "O", "O", "O", "Hf", "Hf", "Hf", "Hf", "O", "O", "O", "O", "O", "O", "O", "O", "O", "O", "O", "O", "Hf", "Hf", "Hf", "Hf", "O", "O", "In", "In", "In", "In", "In", "In", "In", "In", "In", "In", "In", "In", "In", "In", "In", "In", "In", "In", "In", "In", "In", "In", "In", "In", "In", "In", "In", "In", "In", "In", "In", "In", "In", "In", "In", "In", "In", "In", "In", "In", "In", "In", "In", "In", "In", "In", "In", "In"], "positions_angstrom": [[-1.118, 0.884, 5.508], [-1.118, 5.929, 5.508], [-11.105, 2.067, 6.302], [-11.105, 7.112, 6.302], [-5.376, 0.134, 6.146], [-5.376, 5.179, 6.146], [-6.917, 1.157, 5.5], [-6.917, 6.202, 5.5], [-3.79, 1.349, 6.277], [-3.79, 6.394, 6.277], [-3.675, 3.916, 6.505], [-3.675, 8.96, 6.505], [-9.489, 0.938, 6.467], [-9.489, 5.983, 6.467], [-9.478, 3.449, 6.583], [-9.478, 8.494, 6.583], [-6.132, 3.438, 6.861], [-6.132, 8.482, 6.861], [-7.842, 2.287, 6.874], [-7.842, 7.332, 6.874], [-2.191, 0.112, 7.008], [-2.191, 5.156, 7.008], [-0.951, 3.43, 7.223], [-0.951, 8.475, 7.223], [-5.636, 0.897, 7.959], [-5.636, 5.942, 7.959], [-4.301, 2.605, 7.928], [-4.301, 7.65, 7.928], [-9.731, 9.933, 8.193], [-9.731, 4.888, 8.193], [-0.27, 0.979, 8.012], [-0.27, 6.024, 8.012], [-8.145, 1.214, 8.583], [-8.145, 6.259, 8.583], [-8.065, 3.75, 8.79], [-8.065, 8.795, 8.79], [-2.804, 1.268, 8.686], [-2.804, 6.312, 8.686], [-2.764, 3.77, 8.994], [-2.764, 8.815, 8.994], [-10.512, 3.242, 9.258], [-10.512, 8.287, 9.258], [-1.077, 2.526, 9.221], [-1.077, 7.571, 9.221], [-6.578, 0.004, 9.523], [-6.578, 5.049, 9.523], [-5.469, 3.215, 9.529], [-5.469, 8.26, 9.529], [-9.969, 0.708, 10.236], [-9.968, 5.756, 10.237], [-8.833, 2.476, 10.292], [-8.832, 7.519, 10.291], [-2.963, 0.032, 10.572], [-2.958, 5.084, 10.566], [-4.85, 0.734, 10.535], [-4.849, 5.778, 10.543], [-1.299, 1.272, 10.83], [-1.301, 6.319, 10.824], [-1.207, 3.812, 11.079], [-1.218, 8.854, 11.102], [-7.309, 1.222, 11.03], [-7.308, 6.265, 11.038], [-7.23, 3.734, 11.224], [-7.233, 8.776, 11.226], [-3.72, 3.466, 11.764], [-3.738, 8.524, 11.777], [-5.577, 2.43, 11.579], [-5.579, 7.473, 11.597], [-11.018, 0.031, 11.874], [-11.03, 5.091, 11.874], [-9.776, 3.37, 11.865], [-9.78, 8.388, 11.874], [-3.073, 0.859, 12.6], [-3.061, 5.904, 12.602], [-1.86, 2.586, 12.667], [-1.882, 7.645, 12.707], [-7.466, 9.929, 12.862], [-7.453, 4.876, 12.873], [-9.24, 0.896, 12.918], [-9.233, 5.914, 12.946], [-5.832, 1.001, 13.152], [-5.818, 6.038, 13.172], [-5.82, 3.537, 13.316], [-5.843, 8.587, 13.333], [-0.368, 1.363, 13.261], [-0.372, 6.428, 13.244], [-0.292, 3.852, 13.564], [-0.279, 8.906, 13.585], [-8.342, 3.598, 14.186], [-8.432, 8.763, 14.211], [-10.01, 2.575, 13.761], [-10.004, 7.59, 13.788], [-4.266, 9.745, 13.689], [-4.252, 4.673, 13.659], [-2.838, 3.324, 14.266], [-2.909, 8.36, 14.272], [-5.843, 1.015, 16.267], [-7.354, 3.473, 16.247], [-10.302, 2.341, 16.894], [-1.234, 4.272, 15.829], [-4.557, 5.241, 16.657], [-8.173, 6.324, 16.525], [-11.193, 6.818, 16.711], [-2.834, 7.868, 16.564], [-5.881, 8.135, 16.408], [-8.775, -0.489, 16.355], [-11.857, 9.807, 15.76], [-2.928, 1.583, 16.226], [-8.308, 2.914, 19.275], [-11.12, 4.624, 19.207], [-2.594, 2.984, 18.909], [-5.542, 4.525, 19.323], [-8.369, 6.313, 19.428], [-11.167, 8.128, 19.347], [-2.644, 6.226, 19.282], [-5.491, 7.938, 19.387], [-8.245, 9.708, 19.31], [-11.352, 1.168, 19.358], [-2.734, 9.62, 19.194], [-5.418, 1.292, 19.238], [-7.53, 1.295, 21.929], [-10.359, 2.977, 21.929], [-1.872, 1.295, 21.929], [-4.701, 2.977, 21.929], [-7.53, 4.658, 21.929], [-10.359, 6.34, 21.929], [-1.872, 4.658, 21.929], [-4.701, 6.34, 21.929], [-7.53, 8.022, 21.929], [-10.359, 9.703, 21.929], [-1.872, 8.022, 21.929], [-4.701, 9.703, 21.929], [-6.679, 3.14, 24.628], [-9.508, 4.822, 24.628], [-12.337, 3.14, 24.628], [-3.849, 4.822, 24.628], [-6.679, 6.504, 24.628], [-9.508, 8.185, 24.628], [-12.337, 6.504, 24.628], [-3.849, 8.185, 24.628], [-6.679, 9.867, 24.628], [-9.508, 1.459, 24.628], [-12.337, 9.867, 24.628], [-3.849, 1.459, 24.628]]}, "notes_on_the_results": {"warnings": ["The first layer's atoms have moved sideways against one another by 1.1 Å in rms, so that layer has turned or rearranged under the rest of the film, and the results are for that structure. In PET-MAD this placing takes 0.53 J/m² to part, against a median of 0.51 for all 16.", "Relaxed from where they part, the two sides would give 0.81 J/m². The work to part is less, since a side lies lower when it's relaxed as it was first made."]}, "run_times": ["search of a film's placings with PET-MAD (144 atoms): 251 s on 16 vCPUs (AMD EPYC).", "r²SCAN+rVV10 relaxation of a slab, 5 runs (48 to 144 atoms): 37 to 748 s each on 16 vCPUs (AMD EPYC, Intel Xeon).", "r²SCAN+rVV10 levels of a slab (144 atoms): 98 s on 16 vCPUs (AMD EPYC)."]}